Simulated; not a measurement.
{"material": "MoPt₂Si₃ on Si(110)", "family": "metallic compounds on silicon and germanium", "design": {"semiconductor": "Si", "face": "(110)", "contact": "MoPt2Si3"}, "name": "MoPt₂Si₃ on Si(110)", "semiconductor": "Si", "semiconductor_face": "(110)", "contact": "MoPt2Si3", "contact_structure": "relaxed from COD 1563776", "contact_space_group": "Pmc2_1", "spin": "none, so any magnetic order is left out", "terminating_element": null, "segregated_element": null, "method": "Periodic cells of alternating semiconductor and contact, each with two interfaces and its own orientation of the contact, which takes the strain. The learned potential PET-MAD chose each cell's endings and arrangement. Our DFT code then relaxed all but the semiconductor's middle in r²SCAN (PAW, 480 eV). A barrier joins r²SCAN's Fermi level to the bulk's HSE06 band edges through the electrostatic potential in that middle, with spin–orbit coupling in the valence edge. It and the interface energy are means of the cell's two interfaces. The interface energy is against the bulk semiconductor and the strained contact, whose strain energy is the learned potential's, at the chemical potentials given, which are in the middle of any range that is left free, and against the pure element for any added atoms. That with no reservoir has each cell at the potentials that favour it least, of those that the two crystals allow. A relaxation has settled once its forces are under 0.12 eV/Å and the next step promises under 0.03 eV, or once they are under 0.35 eV/Å and two steps have gained under 0.03 eV.", "check_against_measurements": {"summary": "This method failed its comparison with measurements on such contacts. Against published barriers of 12 compound contacts on Si and Ge, half of them sputtered nitrides and most with one reading, it was 0.30 eV off (root mean square). The difference between two contacts was 0.36 eV off, which is worse than the 0.26 eV of predicting none, and had the right sign in only 7 of 18 pairs that differ by 0.2 eV or more. Three of the nitrides, including the worst miss, had an amorphous layer at the interface, which the calculation lacks, but it fails without them too. SiGe and interface energies are unchecked. So these values are this method's, and aren't known to be a real contact's.", "properties": {}}, "notes": ["with one cell, the barrier is that of the arrangement found, and another search could give a different one", "every interface is clean and at 0 K; the search lets the outer 3 to 4 Å of each crystal mix, which for a reactive metal can take up most or all of the contact, as that may be only 11 Å thick", "the search is short and can miss the lowest arrangement, and the barriers have no image lowering or band bending", "the k-mesh is shifted to leave out the zone's centre, so states at a band's very edge aren't sampled; a negative barrier means that the Fermi level lies in the band, and its size is rough", "VASP supplied the band edges' small steps from the k-mesh to the true extrema, and the spin–orbit shift"], "electron_barrier_eV": 0.76, "hole_barrier_eV": 0.36, "hse06_band_gap_eV": 1.12, "interface_energy_J_per_m2": 0.95, "interface_energy_with_no_reservoir_J_per_m2": 1.32, "values_are": "means over the cells", "cells_without_a_result": 0, "barrier_standard_error_eV": 0.14, "barrier_standard_error_is": "from the 0.14 eV by which such a contact's cells usually scatter", "chemical_potentials_against_the_elements_eV": {"Si": 0.0, "Mo": -1.94, "Pt": -0.97}, "cells": [{"contact_face": "(001)", "contact_strains_percent": [2.4, -4.5], "area_angstrom2": 62.8, "formula": "Mo9Pt21Si102", "electron_barrier_eV": 0.76, "hole_barrier_eV": 0.36, "interface_energy_J_per_m2": 0.95, "rough_electron_barriers_at_the_semiconductors_upper_and_lower_faces_from_the_field_in_its_middle_eV": [0.68, 0.84], "k_mesh": [4, 4, 1], "largest_force_eV_per_angstrom": 0.093, "relaxation_settled": true, "thickest_mixed_layer_angstrom": 0.3, "contact_atoms": 54, "contact_atoms_over_3.6_angstrom_from_the_semiconductors": 31, "structure_from_the_learned_potential": {"lattice_angstrom": [[3.846, 5.44, 0.0], [-7.693, 5.44, 0.0], [-4.117, -0.766, 37.588]], "species": ["Pt", "Pt", "Pt", "Mo", "Mo", "Pt", "Si", "Si", "Si", "Si", "Si", "Si", "Pt", "Mo", "Pt", "Pt", "Pt", "Si", "Si", "Pt", "Si", "Si", "Si", "Si", "Si", "Si", "Si", "Si", "Si", "Si", "Si", "Si", "Si", "Si", "Si", "Si", "Si", "Si", "Si", "Si", "Si", "Si", "Si", "Si", "Si", "Si", "Si", "Si", "Si", "Si", "Si", "Si", "Si", "Si", "Si", "Si", "Si", "Si", "Si", "Si", "Si", "Si", "Si", "Si", "Si", "Si", "Si", "Si", "Si", "Si", "Si", "Si", "Si", "Si", "Si", "Si", "Si", "Si", "Si", "Si", "Si", "Si", "Si", "Si", "Si", "Si", "Si", "Si", "Si", "Si", "Si", "Si", "Si", "Si", "Si", "Si", "Pt", "Pt", "Pt", "Pt", "Mo", "Mo", "Si", "Si", "Si", "Si", "Si", "Si", "Pt", "Pt", "Mo", "Mo", "Pt", "Pt", "Si", "Si", "Si", "Si", "Si", "Si", "Pt", "Pt", "Mo", "Mo", "Pt", "Pt", "Si", "Si", "Si", "Si", "Si", "Si"], "cartesian_positions_angstrom": [[-5.411, 6.056, -16.226], [-4.426, 3.212, -16.149], [-2.435, 6.153, -16.128], [0.061, 4.271, -16.067], [-1.895, 1.605, -16.045], [-3.442, 8.849, -16.087], [-5.57, 8.27, -15.271], [0.094, 0.147, -15.178], [-4.062, 5.008, -14.544], [-2.084, 7.879, -14.288], [0.524, 5.861, -14.146], [-0.994, 3.136, -14.102], [-1.812, 5.426, -13.454], [-3.456, 2.852, -13.372], [-5.923, 6.27, -13.374], [1.243, 3.689, -13.252], [-1.163, 0.89, -13.256], [-3.887, 5.566, -12.214], [-3.567, 10.201, -11.987], [-2.544, 7.956, -11.919], [-5.057, 7.862, -11.732], [-0.463, 4.351, -11.646], [-1.865, 2.463, -11.411], [-4.242, 3.389, -11.112], [-1.985, 6.886, -9.723], [-7.612, 5.486, -9.698], [-0.071, 5.498, -9.627], [-5.682, 6.868, -9.639], [-3.862, 5.334, -9.607], [1.94, 6.7, -9.469], [-3.796, 9.562, -7.752], [-0.022, 4.078, -7.732], [-1.946, 8.134, -7.706], [1.958, 2.778, -7.719], [-1.925, 2.701, -7.635], [-3.855, 4.035, -7.642], [-1.924, 6.791, -5.771], [-5.761, 6.832, -5.79], [-1.92, 1.338, -5.738], [-3.855, 5.448, -5.761], [0.02, 0.008, -5.788], [-0.004, 5.428, -5.783], [-3.846, 4.08, -3.846], [-3.846, 9.519, -3.846], [0.0, 4.08, -3.846], [-1.923, 8.159, -3.846], [1.923, 2.72, -3.846], [-1.923, 2.72, -3.846], [-1.923, 6.8, -1.923], [-5.77, 6.8, -1.923], [-1.923, 1.36, -1.923], [-3.846, 5.44, -1.923], [0.0, 0.0, -1.923], [0.0, 5.44, -1.923], [-3.846, 4.08, 0.0], [-3.846, 9.519, 0.0], [0.0, 4.08, 0.0], [-1.923, 8.159, 0.0], [1.923, 2.72, 0.0], [-1.923, 2.72, 0.0], [-1.923, 6.8, 1.923], [-5.77, 6.8, 1.923], [-1.923, 1.36, 1.923], [-3.846, 5.44, 1.923], [0.0, 0.0, 1.923], [0.0, 5.44, 1.923], [-3.846, 4.08, 3.846], [-3.846, 9.519, 3.846], [0.0, 4.08, 3.846], [-1.923, 8.159, 3.846], [1.923, 2.72, 3.846], [-1.923, 2.72, 3.846], [-1.909, 6.822, 5.776], [-5.789, 6.779, 5.799], [-1.927, 1.349, 5.738], [-3.834, 5.461, 5.784], [-0.024, -0.03, 5.798], [-0.0, 5.445, 5.74], [0.002, 4.034, 7.612], [-1.934, 2.748, 7.618], [-1.89, 8.247, 7.658], [-3.898, 9.44, 7.716], [-3.814, 4.154, 7.753], [-5.816, 8.073, 7.786], [-0.046, 5.507, 9.399], [1.966, 6.697, 9.396], [-1.869, 6.983, 9.593], [-3.918, 10.669, 9.708], [-3.759, 5.562, 9.679], [-5.872, 6.656, 9.727], [-1.968, 2.035, 11.545], [-0.03, 4.755, 11.571], [-1.684, 7.87, 11.827], [-3.518, 5.127, 11.978], [-4.138, 9.759, 12.003], [-6.032, 7.027, 12.089], [-0.305, 2.898, 13.032], [-3.444, 2.952, 13.062], [1.606, 5.638, 13.098], [-1.44, 5.768, 13.124], [-5.748, 4.684, 13.173], [-3.811, 7.46, 13.172], [0.0, 0.645, 13.973], [1.918, 3.392, 14.002], [-1.828, 3.949, 14.849], [-4.383, 5.779, 14.916], [0.12, 6.658, 14.921], [-2.488, 8.519, 14.954], [0.096, 2.609, 15.836], [2.033, 5.318, 15.87], [-4.098, 3.522, 15.923], [-2.171, 6.253, 15.941], [-6.533, 5.288, 15.935], [-4.634, 7.964, 15.938], [-0.17, 4.821, 16.794], [-2.081, 2.116, 16.792], [-4.22, 9.743, 17.659], [-6.143, 7.017, 17.675], [-1.546, 7.853, 17.771], [-3.545, 5.177, 17.722], [-1.402, 5.65, 18.708], [-3.268, 3.005, 18.705], [-3.827, 7.447, 18.696], [-5.774, 4.69, 18.707], [1.551, 5.657, 18.633], [-0.347, 2.913, 18.66], [1.847, 3.405, 19.539], [-0.088, 0.692, 19.56], [0.108, 6.659, 20.466], [-1.768, 3.956, 20.508], [-2.544, 8.57, 20.594], [-4.346, 5.733, 20.476]]}, "structure_relaxed_in_r2scan": {"lattice_angstrom": [[3.846, 5.44, 0.0], [-7.693, 5.44, 0.0], [-4.186, -0.756, 37.615]], "species": ["Pt", "Pt", "Pt", "Mo", "Mo", "Pt", "Si", "Si", "Si", "Si", "Si", "Si", "Pt", "Mo", "Pt", "Pt", "Pt", "Si", "Si", "Pt", "Si", "Si", "Si", "Si", "Si", "Si", "Si", "Si", "Si", "Si", "Si", "Si", "Si", "Si", "Si", "Si", "Si", "Si", "Si", "Si", "Si", "Si", "Si", "Si", "Si", "Si", "Si", "Si", "Si", "Si", "Si", "Si", "Si", "Si", "Si", "Si", "Si", "Si", "Si", "Si", "Si", "Si", "Si", "Si", "Si", "Si", "Si", "Si", "Si", "Si", "Si", "Si", "Si", "Si", "Si", "Si", "Si", "Si", "Si", "Si", "Si", "Si", "Si", "Si", "Si", "Si", "Si", "Si", "Si", "Si", "Si", "Si", "Si", "Si", "Si", "Si", "Pt", "Pt", "Pt", "Pt", "Mo", "Mo", "Si", "Si", "Si", "Si", "Si", "Si", "Pt", "Pt", "Mo", "Mo", "Pt", "Pt", "Si", "Si", "Si", "Si", "Si", "Si", "Pt", "Pt", "Mo", "Mo", "Pt", "Pt", "Si", "Si", "Si", "Si", "Si", "Si"], "cartesian_positions_angstrom": [[-5.4, 6.096, -16.227], [-4.38, 3.278, -16.165], [-2.413, 6.178, -16.141], [0.11, 4.323, -16.1], [-1.868, 1.629, -16.075], [-3.413, 8.881, -16.1], [-5.537, 8.314, -15.275], [0.127, 0.167, -15.204], [-3.97, 5.049, -14.603], [-2.018, 7.894, -14.311], [0.598, 5.951, -14.213], [-0.983, 3.191, -14.171], [-1.713, 5.446, -13.457], [-3.403, 2.877, -13.376], [-5.862, 6.292, -13.389], [1.26, 3.762, -13.261], [-1.109, 0.96, -13.259], [-3.78, 5.671, -12.26], [-3.488, 10.248, -12.02], [-2.487, 7.982, -11.929], [-5.029, 7.899, -11.77], [-0.43, 4.357, -11.609], [-1.852, 2.528, -11.398], [-4.21, 3.536, -11.147], [-2.011, 6.871, -9.726], [-7.622, 5.5, -9.721], [-0.076, 5.507, -9.6], [-5.686, 6.885, -9.657], [-3.863, 5.355, -9.52], [1.926, 6.719, -9.482], [-3.8, 9.572, -7.763], [-0.027, 4.082, -7.72], [-1.971, 8.111, -7.703], [1.954, 2.787, -7.728], [-1.932, 2.702, -7.634], [-3.884, 4.013, -7.61], [-1.94, 6.782, -5.768], [-5.773, 6.841, -5.799], [-1.921, 1.34, -5.741], [-3.875, 5.442, -5.748], [0.016, 0.005, -5.793], [-0.01, 5.43, -5.778], [-3.846, 4.08, -3.846], [-3.846, 9.519, -3.846], [0.0, 4.08, -3.846], [-1.923, 8.159, -3.846], [1.923, 2.72, -3.846], [-1.923, 2.72, -3.846], [-1.923, 6.8, -1.923], [-5.77, 6.8, -1.923], [-1.923, 1.36, -1.923], [-3.846, 5.44, -1.923], [0.0, 0.0, -1.923], [0.0, 5.44, -1.923], [-3.846, 4.08, 0.0], [-3.846, 9.519, 0.0], [0.0, 4.08, 0.0], [-1.923, 8.159, 0.0], [1.923, 2.72, 0.0], [-1.923, 2.72, 0.0], [-1.923, 6.8, 1.923], [-5.77, 6.8, 1.923], [-1.923, 1.36, 1.923], [-3.846, 5.44, 1.923], [0.0, 0.0, 1.923], [0.0, 5.44, 1.923], [-3.846, 4.08, 3.846], [-3.846, 9.519, 3.846], [0.0, 4.08, 3.846], [-1.923, 8.159, 3.846], [1.923, 2.72, 3.846], [-1.923, 2.72, 3.846], [-1.901, 6.825, 5.774], [-5.782, 6.779, 5.796], [-1.92, 1.353, 5.745], [-3.825, 5.46, 5.782], [-0.016, -0.031, 5.797], [0.004, 5.446, 5.74], [0.017, 4.036, 7.61], [-1.923, 2.754, 7.62], [-1.874, 8.246, 7.655], [-3.884, 9.432, 7.703], [-3.803, 4.164, 7.747], [-5.803, 8.068, 7.775], [-0.033, 5.505, 9.4], [1.985, 6.691, 9.397], [-1.856, 7.002, 9.603], [-3.893, 10.65, 9.697], [-3.746, 5.574, 9.67], [-5.868, 6.66, 9.725], [-1.918, 1.998, 11.56], [0.037, 4.739, 11.578], [-1.694, 7.928, 11.822], [-3.534, 5.135, 11.969], [-4.04, 9.68, 11.975], [-5.968, 7.01, 12.082], [-0.311, 2.922, 13.056], [-3.409, 2.952, 13.045], [1.607, 5.648, 13.14], [-1.419, 5.771, 13.094], [-5.704, 4.689, 13.202], [-3.783, 7.443, 13.207], [-0.002, 0.662, 13.922], [1.916, 3.409, 13.976], [-1.853, 3.996, 14.848], [-4.45, 5.843, 14.987], [0.086, 6.697, 14.92], [-2.516, 8.558, 14.975], [0.075, 2.652, 15.872], [1.985, 5.36, 15.915], [-4.125, 3.57, 15.916], [-2.211, 6.294, 15.937], [-6.602, 5.319, 15.924], [-4.659, 8.04, 15.941], [-0.195, 4.855, 16.796], [-2.096, 2.151, 16.786], [-4.224, 9.772, 17.671], [-6.151, 7.038, 17.654], [-1.582, 7.898, 17.749], [-3.509, 5.169, 17.746], [-1.382, 5.715, 18.71], [-3.304, 2.987, 18.701], [-3.843, 7.459, 18.713], [-5.771, 4.729, 18.721], [1.554, 5.676, 18.659], [-0.369, 2.946, 18.67], [1.813, 3.44, 19.543], [-0.111, 0.734, 19.563], [0.078, 6.705, 20.478], [-1.799, 3.995, 20.472], [-2.563, 8.613, 20.581], [-4.411, 5.8, 20.497]]}}], "notes_on_the_results": {"notes": ["the search could add or remove atoms at the chemical potentials given, as if from a reservoir, and the interface energy includes what that gained; had the two crystals been their only source, with pure elements left over, the same cells would give 1.32 J/m², or less if those elements reacted in turn"]}, "run_times": ["structure search with the learned potential PET-MAD (132 atoms): 810 s on 16 vCPUs (AMD EPYC).", "r²SCAN relaxation in our DFT code (132 atoms): 137 s on 16 vCPUs (AMD EPYC).", "r²SCAN single point in our DFT code (132 atoms): 570 s on 16 vCPUs (Intel Xeon)."]}